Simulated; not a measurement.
{"formula": "TmMoO4F", "space_group": "C2/m", "property": "point defect", "of": {"defect": "O vacancy", "site": ["O", "8j", 0.2094, 0.3082, 0.158]}, "method": {"name": "HSE06 supercell at one k-point, with the atoms held where r²SCAN left them after a search in PBEsol, and corrected for its size", "program": "VASP 6.6.1, with our DFT code for the band gap and the permittivities, and pydefect 0.10.1 for the correction", "known_error": "Seven anion vacancies' levels were 0.5 eV from measured ones on average."}, "notes": ["The remaining notes are on the crystal's structure and ground state.", "Tm is calculated as trivalent, with its 4f electrons held in the core, so their moment and levels are left out. Its PAW file is pslibrary's, regenerated with an added f projector that was set by agreement with VASP.", "Tm's empty 4f level may really lie below the conduction band, and narrow the gap.", "The gap in r²SCAN is usually too narrow, unless a real 4f level lies inside it."], "caution": "Some of these results are doubtful; see the notes after them.", "values": {"host_band_gap_eV": 5.22, "stable_charges": [2, 1, 0, -1], "further_charges_may_be_stable": true, "transition_levels": [{"charges": "+2/+1", "above_valence_band_eV": 3.28, "below_conduction_band_eV": 1.94}, {"charges": "+1/0", "above_valence_band_eV": 4.88, "below_conduction_band_eV": 0.34}, {"charges": "0/-1", "above_valence_band_eV": 5.16, "below_conduction_band_eV": 0.06}]}, "structure": {"cell": {"a": 9.344, "b": 7.185, "c": 6.868, "beta": 108.5}, "sites": [["Tm", "4i", 0.2017, 0, 0.1052], ["Mo", "4i", 0.3475, 0, 0.7195], ["O", "4i", 0.2605, 0, 0.4548], ["O", "4i", 0.4563, 0, 0.2215], ["O", "8j", 0.2094, 0.3082, 0.158], ["F", "4i", 0.0128, 0, 0.8287]], "relaxed_in": "r²SCAN", "starting_structure": "a calculated one from the Open Quantum Materials Database"}, "ground_state": {"method": "r²SCAN", "program": "our DFT code", "energy_above_hull_meV_per_atom": 28, "magnetic_order_without_4f_moments": "none"}, "notes_on_the_results": {"notes": ["Charges from +2 to −2 were calculated, in a supercell of 56 atoms whose images lie 9.7 Å apart. There, at one mean-value k-point, away from Γ, VASP relaxed eleven defect structures with PBEsol, and then, with r²SCAN, the best at each charge that the defect held. A relaxation stops, often at its first step in the second functional, once it is predicted to gain under 4 meV more in the first or 8 meV in the second, and that gain is counted. One that runs out of steps may have up to 50 meV left. The size correction (after Kumagai and Oba) uses a static permittivity of 7.5 to 9.8 by axis. Of three sites it is on the one that is lowest at a charge of +2, by 1.24 and 2.22 eV in PBEsol. Its other charges were started only there, and on another site its levels may differ.", "VASP then ran HSE06 on four of the defect's structures and on the perfect cell, with the atoms held. Those are the states that were stable in r²SCAN or might become so, and the hybrid hasn't tested any other charge. The valence-band top is the perfect cell's highest level, moved by r²SCAN's step from its k-point to the true top, and the gap of 5.2 eV is HSE06's by our DFT code. The 4f electrons of Tm are held in the core, so any band edge, level or trapping that they would bring is left out.", "As the Fermi level rises through the gap, the defect's charge goes from +2 to +1, then 0, then −1. (+2/+1) lies 3.28 eV above the valence-band top and 1.94 eV below the conduction-band bottom. (+1/0) lies 4.88 eV above the valence-band top and 0.34 eV below the conduction-band bottom. (0/−1) lies 5.16 eV above the valence-band top and 0.06 eV below the conduction-band bottom.", "Counting from the valence-band top, the study from r²SCAN's energies, in the same gap, has (+2/+1) at 3.37 eV; (+1/0) at 4.73 eV; (0/−1) at 5.04 eV.", "At a charge of +2, one F atom nearby moves 3.1 Å, into the empty site, and then has 1 Mo at 1.91 Å and 1 Tm at 2.29 Å. At a charge of +1, with one unpaired electron and 84% of the atoms' spin on one Mo, one F atom nearby moves 3.3 Å, into the empty site, and then has 1 Mo at 2.02 Å and 2 Tm at 2.31 to 2.48 Å. At a charge of 0, its nearest Mo (at first 1.78 Å away) moves about 0.05 Å outwards. At a charge of −1, with one unpaired electron and 85% of the atoms' spin on one Mo, its nearest Mo (at first 1.78 Å away) moves by under 0.05 Å on average.", "At a charge of −1, HSE06 leaves a force of 0.8 eV/Å, net of any in the perfect cell, on an atom, so that state might gain up to some tenths of an eV by relaxing.", "At a charge of +1 it has in effect become F on O's site beside a vacancy of F. No barrier to that change was calculated, so a plain vacancy may persist, with other levels. Only the nearest neighbours are listed, so longer bonds may be left out.", "The study in r²SCAN has these doubts, which the hybrid hasn't tested. With the Fermi level at the conduction-band bottom, F on O's site and a distant vacancy of F together cost 1.3 eV less, so there this vacancy may turn into such a pair.", "The level (0/−1) lies so near the conduction-band bottom that the charge −1 may not be stable. In the study in r²SCAN, the last electron at a charge of −1 is bound hardly more deeply, if at all, than one that traps itself in the perfect crystal, which gains 0.98 eV with its self-interaction avoided. So it may belong or pass to the host, and that charge may not be stable. In such a compound of Mo, HSE06's gap may be too wide as well as too narrow, and the levels' depths err with it.", "The remaining notes are on the crystal's structure and ground state.", "The crystal lies 28 meV per atom above another structure of this formula, one from the Materials Project in space group P2_1/c."]}, "run_times": {"this_property": ["Our DFT code, r²SCAN single point (14 atoms, 48 k-points): 11 s on 4 vCPUs (Intel Xeon).", "Our DFT code, HSE06 single point with band energies (14 atoms, 30 k-points, bands at 3 k-points): 58 s on 16 vCPUs (Intel Xeon).", "Our DFT code, r²SCAN single point with band energies (14 atoms, 105 k-points, bands at 4 k-points): 32 s on 4 vCPUs (Intel Xeon).", "Our DFT code, r²SCAN DFPT Γ-point phonons, permittivity and Born charges with their ground state (14 atoms, 48 k-points): 4.7 min on 16 vCPUs (AMD EPYC).", "pydefect, finite-size charge corrections, 15 runs: 2 to 3 s each on 4 vCPUs, summing to 33 s.", "Its runs, timed or not, include those on the perfect crystal, and the semilocal search for the defect's structures."]}}